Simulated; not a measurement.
{"formula": "YScZnGa", "space_group": "F-43m", "property": "Bader charges", "method": {"name": "r²SCAN, with Bader's analysis of the density", "program": "our DFT code", "known_error": "In our tests on over 100 crystals, our DFT code's and VASP's mean charges of an element differed by 0.01 e in the median, and by about 0.3 e at most, in perchlorates, where our DFT code's match a calculation with all the electrons."}, "notes": ["A Bader charge is not an oxidation state: in a salt it's usually smaller, and in an alloy it also counts how the atoms share the space.", "Our own script averages the atoms' charges, and gives any maximum of the density on a bond between two like atoms of a non-metal or metalloid to those atoms.", "Electrons between the atoms, as in an electride, count as an atom's unless the density has a maximum there."], "values": {"mean_charges_e": {"Y": 1.46, "Sc": 1.4, "Zn": -1.2, "Ga": -1.66}, "mean_basin_volumes_Å3": {"Y": 16.5, "Sc": 13.1, "Zn": 24.4, "Ga": 28.3}}, "structure": {"cell": {"a": 6.903}, "sites": [["Y", "4a", 0, 0, 0], ["Sc", "4b", 0.5, 0.5, 0.5], ["Zn", "4c", 0.25, 0.25, 0.25], ["Ga", "4d", 0.75, 0.75, 0.75]], "relaxed_in": "r²SCAN", "starting_structure": "a calculated one from the Alexandria database"}, "ground_state": {"method": "r²SCAN", "program": "our DFT code", "energy_above_hull_meV_per_atom": 55, "magnetic_order": "none"}, "run_times": {"this_property": ["Our DFT code, r²SCAN single point with Bader charges (4 atoms, 14×14×14 k-mesh): 10 s on 4 vCPUs (AMD EPYC)."]}}